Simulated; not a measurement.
{"formula": "PbB4O7", "space_group": "Pmn2_1", "property": "relaxed structure and ground state", "method": {"name": "r²SCAN+rVV10", "program": "dft", "spin_orbit_shift_from": {"band gap": "r²SCAN+rVV10+SOC", "formation energy": "r²SCAN+rVV10+SOC"}, "in_general": "The crystal is relaxed with density functional theory in a plane-wave PAW code, using r²SCAN+rVV10, with spin. That is r²SCAN, a meta-GGA functional, with the nonlocal rVV10 term for dispersion forces. DFT starts from a learned potential's guess (PET-MAD or PET-OMat) where that lies near the starting structure, and from the starting structure too where the guess goes far. A few collinear magnetic orders are tried wherever a moment survives, and the relaxation keeps the starting symmetry unless such an order lowers it. All this is at 0 K, for perfectly ordered crystals, without zero-point energy, spin–orbit coupling or a Hubbard U."}, "structure": {"cell": {"a": 10.815, "b": 4.445, "c": 4.235}, "sites": [["Pb", "2a", 0, 0.1982, 0], ["B", "4b", 0.1219, 0.6741, 0.4976], ["B", "4b", 0.2486, 0.823, 0.9714], ["O", "2a", 0, 0.7667, 0.3898], ["O", "4b", 0.1364, 0.7284, 0.8312], ["O", "4b", 0.1438, 0.3599, 0.4231], ["O", "4b", 0.2203, 0.8706, 0.3265]], "relaxed_in": "r²SCAN+rVV10", "starting_structure": "a measured one from the Crystallography Open Database", "before_relaxation": {"space_group": "Pmn2_1", "cell": {"a": 10.86, "b": 4.463, "c": 4.251}, "sites": [["Pb", "2a", 0, 0.1984, 0], ["B", "4b", 0.1224, 0.675, 0.4932], ["B", "4b", 0.2479, 0.82, 0.9652], ["O", "2a", 0, 0.765, 0.3842], ["O", "4b", 0.1361, 0.73, 0.8252], ["O", "4b", 0.1448, 0.362, 0.4182], ["O", "4b", 0.2195, 0.872, 0.3182]]}}, "values": {"volume_Å3_per_atom": 8.48, "density_g_per_cm3": 5.91, "formation_energy_eV_per_atom": -2.48, "cohesive_energy_eV_per_atom": 6.5, "band_gap_eV": 4.78, "least_direct_gap_eV": 5.47, "formation_energy_with_spin_orbit_eV_per_atom": -2.45, "band_gap_with_spin_orbit_eV": 4.2, "magnetic_order": "none"}, "measured": ["Measured at 293 K: a = 10.860 Å, b = 4.463 Å and c = 4.251 Å (Corker and Glazer, Acta Crystallographica B, 1996; COD 2101476). The relaxed volume is 1.2% smaller. In the measured cell, the relaxed fractional coordinates put every atom within 0.03 Å of its measured place."], "notes_on_the_results": {"notes": ["Relaxed PbB₄O₇: space group Pmn2_1, 24 atoms in the primitive cell, 8.48 Å³ per atom, 5.91 g/cm³", "Neighbours: Pb has 10 O at 2.48 to 3.02 Å [4 more O at 3.12 to 3.13 Å]. B1 and B2 have 4 O at 1.42 to 1.56 Å. O1 has 2 B at 1.46 Å (130° apart) and 1 Pb at 2.53 Å. O2 has 2 B at 1.42 and 1.44 Å (124° apart) and 2 Pb at 2.65 and 2.87 Å. O3 has 2 B at 1.43 and 1.45 Å (130° apart) and 2 Pb at 2.48 and 2.98 Å. O4 has 3 B (1 at 1.53, 1 at 1.55 and 1 at 1.56 Å). The shortest Pb–B distance is 3.17 Å.", "Formation energy: −2.480 eV per atom, from fcc Pb (space group Fm-3m), α-rhombohedral B (space group R-3m) and O₂ molecules.", "Magnetism: no moments survive from a start with parallel spins.", "Band gap (r²SCAN+rVV10): 4.78 eV, indirect, from the zone-boundary point k = (0, 0.5, 0) to Γ. The least direct gap is 5.47 eV, at Γ. Here k is in the reciprocal axes of the conventional cell.", "Band gap in r²SCAN+rVV10, with spin–orbit coupling: 4.20 eV, against 4.78 eV without it. With it the least direct gap is 4.76 eV.", "In r²SCAN+rVV10 the coupling raises the formation energy by 0.030 eV per atom, to −2.450."]}, "run_times": {"this_calculation": ["r²SCAN+rVV10 single point, 2 runs (24 atoms): 21 s (32 k-points) and 32 s (60 k-points, spin-polarised) on 4 vCPUs (Intel Xeon Platinum 8259CL).", "r²SCAN+rVV10 single point (24 atoms, 196 k-points): 7 s on 16 vCPUs (AMD EPYC).", "r²SCAN+rVV10 relaxation (24 atoms, 60 k-points, 6 steps): 51 s on 4 vCPUs (AMD EPYC 7R43).", "r²SCAN+rVV10 single point with band energies, 2 runs (24 atoms, 60 k-points): 17 s (bands at 15 k-points) and 77 s (bands at 87 k-points) on 4 vCPUs.", "r²SCAN+rVV10+SOC single point with band energies (24 atoms, 32 k-points, bands at 14 k-points): 3 s on one H100 GPU.", "r²SCAN+rVV10+SOC single point with band energies (24 atoms, 32 k-points, with a search for the band edges over many further k-points): 17 s on 16 vCPUs (Intel Xeon).", "Together these used 20 vCPU-minutes and 3 s of an H100."]}}